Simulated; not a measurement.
{"formula": "IrZn3", "space_group": "P6_3/mmc", "property": "electric field gradients and quadrupole couplings", "method": {"name": "r²SCAN", "program": "dft", "known_error": "These runs use's own PAW data, which differ from the ground state's."}, "notes": ["The gradients are for atoms at rest. Vzz is the tensor's principal value of largest size. A coupling is the size of eQVzz/h, for the isotope's tabulated quadrupole moment Q (Stone, IAEA, INDC(NDS)-0833, 2021).", "Spin–orbit coupling is left out, which can move the gradients at and beside Ir. In our tests it moved some heavy elements' by next to nothing, and Bi's in Bi₂Se₃ by over half."], "caution": "Some of these results are doubtful; see the notes after them.", "structure": {"cell": {"a": 5.37, "c": 4.361}, "sites": [["Ir", "2c", "1/3", "2/3", 0.25], ["Zn", "6h", 0.8311, 0.6622, 0.25]], "relaxed_in": "r²SCAN", "starting_structure": "a calculated one from the Open Quantum Materials Database"}, "values": {"sites": {"Ir": {"Vzz_1e21_V_per_m2": -3.75, "asymmetry": 0.0, "Vzz_axis": "along c", "isotope": "191Ir", "quadrupole_coupling_size_MHz": 74.0, "highest_NQR_line_MHz": 37.0}, "Zn": {"Vzz_1e21_V_per_m2": 3.12, "asymmetry": 0.56, "isotope": "67Zn", "quadrupole_coupling_size_MHz": 9.22, "highest_NQR_line_MHz": 2.62}}}, "ground_state": {"method": "r²SCAN", "program": "dft", "energy_above_hull_meV_per_atom": 42, "magnetic_order": "none"}, "notes_on_the_results": {"notes": ["By Löwdin's projections in the DFT code, Ir's d orbitals hold 8.67 electrons, and dxy + dx²−y² − (dxz + dyz)/2 − dz² is −0.10, with z along the axis of Vzz. These counts move charge from anions to cations, so they compare only between sites with like neighbours, and to about 0.03 electron. A positive imbalance makes Vzz more positive, but uneven p orbitals, which aren't counted, often outweigh it.", "The gradient at Ir is less sure than the known error says.", "At Zn, a coarser mesh of k-points may change the gradient by up to a quarter, or by 0.04 × 10²¹ V/m² where it is small.", "The remaining notes are on the crystal's structure and ground state.", "Another structure of this formula, one from OQMD in space group Pmmn, lies 33 meV per atom below the crystal."]}, "run_times": {"this_property": ["r²SCAN single point with electric field gradients (8 atoms, 4,275 k-points): 26 s on 4 vCPUs (Intel Xeon).", "r²SCAN single point with electric field gradients on a coarser k-mesh as a check (8 atoms, 2,160 k-points): 20 s on 4 vCPUs (Intel Xeon).", "r²SCAN single point (8 atoms, 972 k-points): 27 s on 4 vCPUs (Intel Xeon).", "Together these used 4.9 vCPU-minutes."]}}